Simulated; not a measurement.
{"formula": "CaCuN", "space_group": "P4_2/mmc", "property": "self-trapping of a carrier as a small polaron", "of": {"carrier": "electron"}, "method": {"name": "r²SCAN supercell at one k-point, searched from several distortions in PBEsol, with the carrier's self-interaction avoided by taking its energy from an orbital of the distorted, neutral cell and its forces from a run with a twentieth of it", "program": "VASP 6.6.1, with our DFT code for the permittivities", "known_error": "In 34 cases in oxides and halides, of which only three were free holes, it agreed with measurement on whether a carrier traps itself."}, "notes": ["A starting distortion around a single atom was calculated for Ca and Cu, and for no other element."], "caution": "The crystal's structure or ground state is in some doubt; see the notes after the results.", "values": {"trapping_energy_eV": 0.0}, "structure": {"cell": {"a": 3.667, "c": 6.755}, "sites": [["Ca", "2e", 0, 0, 0.25], ["Cu", "2b", 0.5, 0.5, 0], ["N", "2c", 0, 0.5, 0]], "relaxed_in": "r²SCAN", "starting_structure": "a calculated one from the Alexandria database"}, "ground_state": {"method": "r²SCAN", "program": "our DFT code", "energy_above_hull_meV_per_atom": 0, "magnetic_order": "none"}, "notes_on_the_results": {"notes": ["The supercell has 48 atoms, and its images lie 10.0 Å apart. In that cell, at one mean-value k-point, away from Γ, VASP relaxed three starting distortions with PBEsol, in which none bound the electron, and then the likeliest of them with r²SCAN. In r²SCAN, at that k-point, the undistorted cell's lowest empty orbital is 43% on Cu, 37% on Ca and 20% on N, counting only what lies within spheres about the atoms, which would miss much of it if it is s-like.", "No self-trapped electron was found. From the likeliest starting structure it spread too far to count as localised in both functionals, even when the forces that it exerts on the atoms were artificially increased. So the trapping energy is given as 0. A large polaron, wider than the cell, isn't ruled out.", "The remaining notes are on the crystal's structure and ground state.", "In r²SCAN, a gap as narrow as this crystal's is often half the real one, or less."]}, "run_times": {"this_property": ["Our DFT code, r²SCAN single point (6 atoms, 100 k-points): 5 s on 4 vCPUs (Intel Xeon).", "Our DFT code, r²SCAN DFPT permittivity and Born charges with their ground state (6 atoms, 108 k-points): 2.1 min on 4 vCPUs (Intel Xeon).", "Our DFT code, r²SCAN DFPT Γ-point phonons with their ground state (6 atoms, 108 k-points): 4.4 min on 4 vCPUs (Intel Xeon)."]}}